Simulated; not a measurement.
{"formula": "La2MnPt4Sn3", "space_group": "P-4m2", "property": "relaxed structure and formation energy", "method": {"name": "r²SCAN", "program": "our DFT code", "known_error": "On magnetic metals in our tests, it missed measured formation enthalpies by 0.08 eV per atom and volumes by 2% on average. Its competing phases and elements may have used any of our builds. Put on one zero, their energies agreed within 0.13 meV per atom in nine of ten, but about one magnetic run in fifty ended in another state."}, "notes": ["A learned potential took the relaxation's first steps, and DFT finished it. No distortion of lower symmetry was looked for, except any that an order of spins or orbitals brings, so the crystal may be unstable against one.", "The values with spin–orbit coupling rest on a further run, with no atom moved and the spins started along c. All the others leave it out. In our tests on six compounds, our DFT code and VASP differed by 0.01 eV per atom on average in the coupling's effect on the formation energy.", "The hull is built from a list of measured and predicted phases of these elements, in the same method. Most of those were relaxed by a learned potential and then loosely by DFT, which in a few left the potential's cell as it was.", "In our tests the cohesive energies of 22 transition metals missed by 0.4 eV per atom on average, and a compound carries its elements' errors in proportion.", "The states at the Fermi level are averaged over about 0.1 eV.", "A label such as Pt1 counts that element's sites, in the structure's order.", "Our list of phases has no other structure of this formula, so none was compared.", "r²SCAN puts grey tin, the reference for Sn, about 0.1 eV per atom too far below white tin, the metal (against the real difference in Mehl et al., arXiv:2010.07168). So a metal's formation energy can be about 0.1 eV too high for each Sn atom, as our fit to measured intermetallics also finds, with a wide scatter. That changes its energy above the hull only where elemental Sn is a competing phase.", "r²SCAN can give a metal moments that are too large, or that the real one lacks, and can choose the wrong order."], "structure": {"cell": {"a": 4.569, "c": 10.628}, "sites": [["La", "2g", 0, 0.5, 0.2532], ["Mn", "1a", 0, 0, 0], ["Pt", "1c", 0.5, 0.5, 0.5], ["Pt", "1d", 0, 0, 0.5], ["Pt", "2g", 0, 0.5, 0.8749], ["Sn", "1b", 0.5, 0.5, 0], ["Sn", "2g", 0, 0.5, 0.6298]], "relaxed_in": "r²SCAN", "before_relaxation": {"source": "a calculated one from the Alexandria database", "space_group": "P-4m2", "cell": {"a": 4.588, "c": 10.674}, "sites": [["La", "2g", 0, 0.5, 0.2491], ["Mn", "1a", 0, 0, 0], ["Pt", "1c", 0.5, 0.5, 0.5], ["Pt", "1d", 0, 0, 0.5], ["Pt", "2g", 0, 0.5, 0.873], ["Sn", "1b", 0.5, 0.5, 0], ["Sn", "2g", 0, 0.5, 0.6292]]}}, "values": {"formation_energy_eV_per_atom": -0.936, "energy_above_hull_meV_per_atom": 59, "cohesive_energy_eV_per_atom": 5.3, "band_gap_eV": 0.0, "states_at_fermi_level_per_eV_per_atom": 0.49, "unenhanced_sommerfeld_coefficient_mJ_per_K2_per_mol_of_atoms": 1.15, "density_g_per_cm3": 11.0, "volume_Å3_per_atom": 22.18, "magnetic_order": "antiferromagnetic", "kind_of_order_is_decided_in_this_method": true, "net_moment_μB_per_formula_unit": 0.0, "formation_energy_with_spin_orbit_eV_per_atom": -0.914, "band_gap_with_spin_orbit_eV": 0.0, "states_at_fermi_level_with_spin_orbit_per_eV_per_atom": 0.5, "dimensions_of_bonding": 3, "is_polar": false, "nearest_neighbours_Å": {"Pt–Sn": 2.6, "Mn–Pt": 2.64, "La–Sn": 3.46}, "neighbours": {"La": "6 Sn (4 at 3.46 and 2 at 3.53 Å), 8 Pt (4 at 3.48 and 4 at 3.51 Å) and 2 Mn at 3.53 Å [1 more Sn at 4.00 Å]", "Mn": "4 Pt at 2.64 Å, 4 Sn at 3.23 Å and 4 La at 3.53 Å [distorted cuboctahedron]", "Pt1 and Pt2": "4 Sn at 2.67 Å, 4 Pt at 3.23 Å and 4 La at 3.48 Å", "Pt3": "3 Sn (1 at 2.60 and 2 at 2.64 Å), 2 Mn at 2.64 Å and 4 La at 3.51 Å", "Sn1": "4 Pt at 2.64 Å, 4 Mn at 3.23 Å and 4 La at 3.53 Å [distorted cuboctahedron]", "Sn2": "5 Pt (1 at 2.60 and 4 at 2.67 Å) and 4 La at 3.46 Å [1 more La at 4.00 Å]"}, "lowest_mixture_of_other_formulas": [{"formula": "LaPt2Sn2", "space_group": "P2_1/c", "share_of_atoms": 0.5, "formation_energy_eV_per_atom": -0.991, "structure_is_by_analogy": true}, {"formula": "LaPtSn", "space_group": "P-62m", "share_of_atoms": 0.3, "formation_energy_eV_per_atom": -1.159, "structure_is_from": "the Materials Project"}, {"formula": "MnPt", "space_group": "P4/mmm", "share_of_atoms": 0.2, "formation_energy_eV_per_atom": -0.76, "structure_is_from": "the Materials Project"}], "energy_above_that_mixture_meV_per_atom": 59}, "notes_on_the_results": {"notes": ["The formation energy is relative to double hcp La, antiferromagnetic δ-Mn (lower in r²SCAN than its usual form), fcc Pt and grey Sn."]}, "run_times": {"relaxation_and_ground_state": ["The learned potential PET-OMat, first guess at the structure, which DFT may not use (10 atoms): 8 s on 4 vCPUs (AMD EPYC).", "Our DFT code, r²SCAN single point, 5 runs (10 atoms, spin-polarised): from 31 s (75 k-points) to 43 s (256 k-points, light settings) on 4 vCPUs (Intel Xeon), summing to 3.0 min.", "Our DFT code, r²SCAN single point, 7 runs (spin-polarised): from 11 s (10 atoms, 384 k-points) to 43 s (20 atoms, 108 k-points, light settings) on 16 vCPUs, summing to 2.7 min.", "Our DFT code, r²SCAN relaxation, 2 runs (spin-polarised): 29 s (20 atoms, 96 k-points, 5 steps) and 40 s (10 atoms, 196 k-points, 6 steps) on 16 vCPUs.", "Our DFT code, r²SCAN single point with band energies (20 atoms, 192 k-points, bands at 76 k-points, spin-polarised): 59 s on 16 vCPUs (AMD EPYC).", "Our DFT code, r²SCAN single point with density of states (20 atoms, 75 k-points, 600-point k-mesh for the density of states, spin-polarised): 35 s on 16 vCPUs (AMD EPYC).", "Our DFT code, r²SCAN+SOC single point with density of states (20 atoms, 75 k-points, 600-point k-mesh for the density of states): 2.4 min on 16 vCPUs (Intel Xeon).", "Together these used 2.3 vCPU-hours."]}}